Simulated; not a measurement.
{"step": "cyclo[CH(SiI)CHCHCHCH]* → cyclo[CH(Si)CHCHCHCH]* + I*", "face": "ScSi(010)", "about": "Part of a network of reactions for the thermal atomic layer deposition of ScSi on itself. The slab was cut from the crystal at rev-vdW-DF2's lattice (a = 3.975, b = 9.870, c = 3.658 Å), and is 7.6 Å thick, with its lowest 50% of atoms held and Sc and Si outermost. In rev-vdW-DF2 it had the lowest surface energy of 26 endings of 9 low-index faces that aren't polar, each in its smallest cell, at chemical potentials midway between those of the film's equilibria with its two neighbouring solids. In rev-vdW-DF2's tests of this slab with Cl, CO and an adatom, a finer k-mesh than the energies' moved an energy of adsorption by up to 0.01 eV (0.6%), a wider cell (where the site was the same) by 0.007 eV (0.3%), and more held layers by 0.02 eV (1.1%), where the percentages are of those energies' mean size. Its low work function can bring the program's warning of density in the vacuum, but 7.5 Å more vacuum moved the energies of HN(CH₃)₂, CH₃ and Br by at most 0.001 eV (0.1% of their binding).", "method": "Plane-wave PAW DFT in our DFT code. rev-vdW-DF2 made the structures and vibrations, from starts that learned potentials proposed, and r²SCAN+rVV10, optB88-vdW and RPBE are single points on those structures. optB88-vdW is close kin to rev-vdW-DF2, so their agreement shows little, and RPBE has no dispersion, so it binds large fragments too weakly. A star marks what is adsorbed. Each fragment is alone in its cell on a clean face, where a film that grows is crowded and rough. Energies are electronic, with no zero-point energy unless they say so. The slab is Sc32Si32, with its lowest 32 atoms held, in a cell of 1.16 nm² by 27.5 Å, with a dipole correction. Its k-mesh is 2×2 shifted for structures and 3×3 for energies, which are extrapolated from a Gaussian smearing of 0.2 eV. Each energy had a search for lower electronic states. rev-vdW-DF2's also tested for a magnet, and the other methods have spin only where it found one. Wavenumbers are with the slab held still, so by the reduced mass the stretch of a bond to one of its atoms is too low, by up to about half where that atom is much the lighter. Reactants and products are each at their lowest found, and apart, from runs that aren't among those timed here. Atoms count as bonded within 1.22 times the sum of their covalent radii plus 0.1 Å, and hollows of different stacking aren't told apart.", "search": "The learned potential PET-MAD began 36 scans and 80 guesses with the bonds half made, and refined the lowest. Another learned potential climbed from 32 copies of the lowest tops. A second search began from a low pose of cyclo[CH(SiI)CHCHCHCH]* that DFT had relaxed. DFT tried 2 of the lowest paths, and a lower one may exist. Moves between sites and conformers are taken to be faster than the step. One calculator jumped between all these structures, which is the likely cause of any warning on its trajectory's energy.", "known_errors": ["Against 15 barriers of small molecules on Ru, Rh, Ir and NiAl, derived from measurements (three are those of functionals that match molecular beams, one of them RPBE), the mean absolute error was 0.41 eV (46% of the mean size) in rev-vdW-DF2, 0.50 (55%) in r²SCAN+rVV10, 0.35 (39%) in optB88-vdW and 0.16 (18%) in RPBE. On average rev-vdW-DF2 put the 7 from the gas 0.56 eV (77%) too low, the 5 splittings on the surface 0.29 eV (31%) too low and the 3 recombinations 0.28 eV (22%) too high. In rev-vdW-DF2, 29 differences between them of over 0.2 eV (0.87 on average) were 58% off, and 86% had the right sign. So rev-vdW-DF2 missed our pass mark (0.2 eV and 25%, with differences under 50% off and 85% right in sign). RPBE met it. Trends between faces are barely tested. No measured case had a halogen, a precursor or a large ligand, or was on Mo or a silicide.", "A random 162 steps were searched again on PET-MAD alone, about three times as hard and from another seed. In rev-vdW-DF2 its top was over 0.1 eV lower (about 14% of a typical barrier) in 24, and that much higher in 11. Only 10 of the lower ones were converged saddles that lead to the products, and those were at most 0.5 eV lower.", "As a test of the program alone, VASP made r²SCAN+rVV10 single points on the same structures for 1099 steps of smaller fragments without spin. Its barriers differed from our DFT code's by a mean 0.004 eV (0.6% of their mean size), and by at most 0.03."], "outcome": "The top is a saddle that was converged on DFT's forces, with a negative curvature along its mode. DFT relaxations from its two sides gave the structures before and after it. Those could stop at 0.05 eV/Å, so either may be a shelf and no true minimum.", "top_above_the_reactants_eV": {"rev-vdW-DF2": 0.08, "r²SCAN+rVV10": 0.06, "optB88-vdW": 0.06, "RPBE": 0.23, "range": "0.17 eV, 158% of their mean size (0.02 eV without RPBE)"}, "reaction_energy_eV": {"rev-vdW-DF2": -1.72, "r²SCAN+rVV10": -1.88, "optB88-vdW": -1.75, "RPBE": -1.34, "range": "0.54 eV, 32% of their mean size (0.16 eV without RPBE)", "signs": "agree"}, "rates": {"about": "By transition-state theory, at kT/h over the highest in free energy of the top and the two sides, with no tunnelling, diffusion or count of equivalent paths. Where two fragments meet, a constant is per site, and is to be multiplied by both coverages. The adsorbate's atoms vibrate harmonically on a rigid slab, with imaginary modes and those under 50 cm⁻¹ raised to that, which understates the entropy of what is loosely bound.", "°C": [200, 300, 400], "forward": {"rev-vdW-DF2_zero_point_change_to_the_top_eV": 0.0, "rev-vdW-DF2_prefactor_over_the_top_at_300_°C_per_s": "1.6e+12", "log10_rate_constant_per_s": {"rev-vdW-DF2": [11.4, 11.5, 11.6], "r²SCAN+rVV10": [11.5, 11.7, 11.7], "optB88-vdW": [11.6, 11.7, 11.8], "RPBE": [9.8, 10.2, 10.5], "range": [1.8, 1.5, 1.3], "range_without_RPBE": [0.2, 0.2, 0.2]}}, "backward": {"rev-vdW-DF2_zero_point_change_to_the_top_eV": 0.0, "rev-vdW-DF2_prefactor_over_the_top_at_300_°C_per_s": "6.5e+12", "log10_rate_constant_per_s": {"rev-vdW-DF2": [-6.4, -3.0, -0.7], "r²SCAN+rVV10": [-8.0, -4.3, -1.8], "optB88-vdW": [-6.5, -3.1, -0.7], "RPBE": [-3.9, -1.0, 1.1], "range": [4.1, 3.3, 2.9], "range_without_RPBE": [1.6, 1.3, 1.1]}}}, "in_rev-vdW-DF2": {"apart": {"cyclo[CH(SiI)CHCHCHCH]*": "I to 2 Sc; Si to 2 Sc and 1 Si", "I*": "I to 2 Sc", "cyclo[CH(Si)CHCHCHCH]*": "Si to 2 Sc and 1 Si; C to 1 Sc (×2)"}, "along_the_path": {"before": {"eV_against_the_top_on_the_structures_mesh": -0.05, "parting_I1–Si2_Å": 2.87, "bonded": "I to 2 Sc; Si to 2 Sc and 1 Si"}, "top": {"eV_against_the_top_on_the_structures_mesh": 0.0, "parting_I1–Si2_Å": 3.58, "bonded": "I to 2 Sc; Si to 2 Sc and 1 Si"}, "after": {"eV_against_the_top_on_the_structures_mesh": -1.78, "parting_I1–Si2_Å": 4.24, "bonded": "I to 2 Sc; Si to 2 Sc and 1 Si; C to 1 Sc"}}, "at_the_top": {"bonds_to_the_slab_Å": {"I1–Sc(s)": [2.88, 3.23], "Si2–Si(s)": [2.42], "Si2–Sc(s)": [2.62, 2.81]}, "own_bonds_Å": {"Si2–C3": 2.01, "C3–C5": 1.48, "C5–C7": 1.36, "C7–C9": 1.45, "C3–C11": 1.49, "C9–C11": 1.36}, "bader_charge_e": -1.32, "bader_charges_e": {"I1": -0.65, "Si2": -0.02, "C3": -0.54, "C5": -0.04, "C7": -0.03, "C9": -0.04, "C11": -0.11}, "work_function_eV": {"clean": 2.93, "with_it": 3.68}, "d_band_centre_of_the_bonded_atoms_when_clean_eV": 1.38, "largest_move_of_a_slab_atom_Å": 0.24, "wavenumbers_cm-1": "16i 41 51 58 70 94 110 119 155 173 223 407 541 614 689 724 801 816 882 902 908 957 986 1021 1074 1103 1173 1272 1367 1440 1539 2894 3088 3104 3114 3133", "structure_Å": "I1 0.00 0.00 2.58; Si2 2.74 -2.14 1.73; C3 3.44 -1.16 3.33; H4 4.38 -1.75 3.40; C5 2.66 -1.26 4.59; H6 2.30 -2.20 5.00; C7 2.45 -0.01 5.09; H8 1.88 0.23 5.99; C9 3.09 0.96 4.23; H10 3.08 2.04 4.39; C11 3.69 0.30 3.19; H12 4.31 0.75 2.41; Sc(s) -0.45 -1.47 0.15; Sc(s) 1.89 1.13 0.22; Si(s) 2.20 -1.47 -0.53; Sc(s) 4.89 -1.55 0.02; Sc(s) 2.44 -4.17 0.10"}}, "run_times": ["a search for a fragment's poses with the learned potential PET-MAD (76 atoms): 1,019 s on 16 vCPUs (Intel Xeon).", "a search for a step's saddles with the learned potential PET-MAD, 2 runs (76 atoms): 929 to 2,923 s each on 16 vCPUs (AMD EPYC, Intel Xeon).", "rev-vdW-DF2 search for a saddle and its ends in our DFT code, with the learned potential PET-MAD choosing the steps, 3 runs (76 atoms): 1,430 to 1,596 s each on 16 vCPUs (AMD EPYC, Intel Xeon).", "rev-vdW-DF2 relaxation of a slab in our DFT code (64 atoms): 66 s on 16 vCPUs (Intel Xeon).", "rev-vdW-DF2 single point on a slab in our DFT code, with a search for lower electronic states, 3 runs (64 to 76 atoms): 44 to 542 s each on 16 vCPUs (Intel Xeon).", "r²SCAN+rVV10 single point on a slab in our DFT code, with a search for lower electronic states, 2 runs (64 to 76 atoms): 154 to 309 s each on 16 vCPUs (AMD EPYC, Intel Xeon).", "optB88-vdW single point on a slab in our DFT code, with a search for lower electronic states, 2 runs (64 to 76 atoms): 43 to 57 s each on 16 vCPUs (AMD EPYC, Intel Xeon).", "RPBE single point on a slab in our DFT code, with a search for lower electronic states, 2 runs (64 to 76 atoms): 38 to 47 s each on 16 vCPUs (AMD EPYC).", "searches for saddles and their ends with a learned potential, and not DFT (76 atoms): 47 s on one shared H100.", "rev-vdW-DF2 relaxation of a held top in our DFT code, with the learned potential PET-MAD choosing the steps, 2 runs (76 atoms): 125 to 319 s each on 16 vCPUs (Intel Xeon).", "rev-vdW-DF2 force constants of an adsorbate by finite differences in our DFT code, 2 runs (76 atoms): 474 to 931 s each on 16 vCPUs (AMD EPYC)."]}